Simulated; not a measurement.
{"formula": "Ni3PdSi4", "space_group": "P2_1/m", "property": "dilute substitutional solute", "of": {"solute": "Ru"}, "method": {"name": "r²SCAN supercell, relaxed in a fixed cell and corrected for its strain", "program": "dft", "known_error": "In pure non-magnetic metals, plain r²SCAN missed 22 measured heats of solution by 0.13 eV on average and up to 0.5, 32 changes of volume by 0.6 Å³ and up to 3.8, with transition metals' the worst, and 18 bindings with a vacancy by 0.07 eV and up to 0.2, and all three heats at saturation were 0.3 to 0.7 eV too high; no compound was checked."}, "notes": ["One atom of Ru took the place of one of Pd or Ni or Si in a supercell of 96 atoms that repeats every 10.5 Å, and the atoms were relaxed in the fixed cell. Each of eight unlike sites was calculated.", "No site between the atoms was calculated. Each relaxation kept its starting symmetry, so a lower form with less would have been missed. Zero-point motion and the entropy of vibrations are left out.", "An element's sites are numbered in the order in which the structure lists them."], "values": {"replaces": "Pd", "heat_of_solution_from_its_element_eV": -1.42, "chemical_potential_of_the_replaced_atom_for_that_heat_from_its_element_eV": -0.99, "heat_of_solution_at_saturation_eV": 0.07, "change_of_volume_Å3_per_solute_atom": -1.8}, "structure": {"cell": {"a": 5.247, "b": 3.362, "c": 11.474, "beta": 90.28}, "sites": [["Ni", "2e", 0.0026, 0.25, 0.3509], ["Ni", "2e", 0.5063, 0.25, 0.4103], ["Ni", "2e", 0.5079, 0.25, 0.9006], ["Pd", "2e", 0.0063, 0.25, 0.8412], ["Si", "2e", 0.1786, 0.25, 0.5395], ["Si", "2e", 0.2023, 0.25, 0.0392], ["Si", "2e", 0.6615, 0.25, 0.2203], ["Si", "2e", 0.6766, 0.25, 0.6979]], "relaxed_in": "r²SCAN", "starting_structure": "an ordered model of a disordered alloy, made by putting other elements into a structure from the Materials Project or the Crystallography Open Database and relaxing it with the learned potential PET-OMat"}, "ground_state": {"method": "r²SCAN", "program": "dft", "energy_above_hull_meV_per_atom": 32, "magnetic_order": "none"}, "notes_on_the_results": {"notes": ["Its heat of solution on Pd is −1.42 eV, counted from hcp Ru (space group P6_3/mmc), so dissolving it gives off heat. That is for the growth of the host that favours the solute most, with a chemical potential, counted from the element at 0 K, of −0.99 eV for Pd, in equilibrium with solid NiSi₂ from the Materials Project and solid NiSi from the Materials Project. It would be −1.33 eV on Ni3, −1.20 eV on Ni2, −1.13 eV on Ni1, 1.80 eV on Si4, 2.05 eV on Si1, 2.10 eV on Si3 and 2.72 eV on Si2, in the growth that favours each. At saturation the heat on Pd is 0.07 eV, with chemical potentials, counted from the elements at 0 K, of −1.49 eV for Ru and −0.99 eV for Pd, in equilibrium with solid NiSi from the Materials Project, solid NiPdSi (structure by analogy) and solid RuSi₂ from the Materials Project. That heat depends on how stable solid NiPdSi really is, for which only a predicted structure was used. The higher that is, the less dissolves. The host lies 32 meV per atom above its competing phases, which set the chemical potentials. Its own atoms' are on average that much higher, and one element's may be several times that, which would shift the heats.", "Relaxing moves the nearest atoms: 6 Si by 0.06 Å inwards on average; 4 Ni by 0.02 Å outwards on average. By the cell's stress and the host's bulk modulus, each atom of Ru would shrink the crystal by 1.8 Å³, or 15% of a mean atom's volume. The Ru has next to no moment."]}, "run_times": {"this_property": ["Choice of a supercell: 3 s on 16 vCPUs (AMD EPYC).", "r²SCAN single point, 17 runs: from 19 s (16 atoms, 720 k-points) to 7.1 min (96 atoms, 120 k-points) on 16 vCPUs (AMD EPYC), summing to 75 min.", "r²SCAN single point, 2 runs (96 atoms, 120 k-points, spin-polarised): 7.4 to 10 min each on 32 vCPUs (AMD EPYC).", "r²SCAN relaxation in a fixed cell, 18 runs (96 atoms, 3×3×3 k-mesh): from 2.0 min (4 steps) to 11 min (spin-polarised, 7 steps) on 16 vCPUs (AMD EPYC), summing to 73 min.", "Together these used 49 vCPU-hours.", "Its runs, timed or not, include those on the perfect crystal, but not any shared ones behind its elements' energies and its competing phases."]}}